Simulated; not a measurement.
{"formula": "Cs2SnI6", "space_group": "Fm-3m", "property": "the optical frequencies, with the atoms that move in each", "method": {"name": "lattice dynamics at Γ, starting from the crystal as relaxed in r²SCANh", "program": "our DFT code", "run_in": "r²SCANh", "as_run": ["Our DFT code calculated the vibrations at Γ by perturbation theory in r²SCANh, for the relaxed crystal. The force constants come from a coarser k-mesh than usual, and are corrected by the change that r²SCAN shows between the two."], "in_general": "The harmonic frequencies at the zone centre of the primitive cell are calculated in the ground state's own method and magnetic order, for a metal or an insulator. They leave out the longitudinal shift, anharmonicity and the rest of the zone, so they can't show that a crystal is stable. Against 15 or more crystals' measurements, r²SCAN's and HSE06's highest frequency was typically 2 or 3% off, more if soft. Our DFT code gives the force constants, or VASP the forces on displaced atoms, from which our own scripts take them. The scripts impose the crystal's symmetry and the acoustic sum rule, and find the modes."}, "notes": ["Our DFT code calculated the vibrations at Γ by perturbation theory in r²SCANh, for the relaxed crystal. The force constants come from a coarser k-mesh than usual, and are corrected by the change that r²SCAN shows between the two."], "caution": "Some of these results are doubtful; see the notes after them.", "values": {"lowest_optical_vibration_at_Γ_in_cm⁻¹": 14, "highest_vibration_at_Γ_without_the_longitudinal_shift_in_cm⁻¹": 162}, "structure": {"cell": {"a": 11.825}, "sites": [["Cs", "8c", 0.25, 0.25, 0.25], ["Sn", "4a", 0, 0, 0], ["I", "24e", 0.2429, 0, 0]], "relaxed_in": "r²SCANh", "starting_structure": "a measured one from the Crystallography Open Database"}, "notes_on_the_results": {"notes": ["Optical vibrations at Γ in cm⁻¹, each with the element that has the largest share of its kinetic energy: 14 (×3, 100% I), 35 (×3, 97% Cs), 38 (×3, 76% Cs), 51 (×3, 100% I), 74 (×3, 97% I), 83 (×3, 84% I), 94 (×2, 100% I), 127 (100% I), 162 (×3, 70% Sn). In a polar crystal these are the transverse frequencies.", "The lowest frequency is too near zero to tell whether the crystal would distort, since for such a vibration a real one under 20 cm⁻¹ can't be told from an imaginary one.", "Each element's frequency in cm⁻¹, if one of its atoms moved in every primitive cell, all in step, with the other atoms held, as a root mean square over sites and directions: Cs 35, Sn 140 and I 74. The root mean square of all the frequencies at Γ, with the three acoustic ones as zero, is 78 cm⁻¹."], "on_the_method": {"caveats": ["The lowest frequency is too near zero to tell whether the crystal would distort, since for such a vibration a real one under 20 cm⁻¹ can't be told from an imaginary one."]}}, "run_times": {"this_calculation": ["Our DFT code, r²SCANh DFPT Γ-point phonons with their ground state (9 atoms, 3×3×3 k-mesh): 3.6 min on 32 vCPUs (AMD EPYC).", "Our DFT code, r²SCAN DFPT Γ-point phonons with their ground state, 2 runs (9 atoms): 19 s (3×3×3 k-mesh) and 79 s (5×5×5 k-mesh) on 16 vCPUs (Intel Xeon).", "Together these used 2.4 vCPU-hours."]}}